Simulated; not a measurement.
{"formula": "HfTi2Ni3PdAs4", "space_group": "Pm", "property": "plasma frequency and Fermi velocity", "method": {"name": "r²SCAN", "program": "The DFT code and BoltzTraP2 26.3.1", "known_error": "In our tests on 28 metals, its plasma frequencies missed the measured ones by 13% in the median and were mostly too high, most of all in the magnets Fe and FeSn, at 1.7 and 2.6 times the measured."}, "notes": ["BoltzTraP2 interpolated the bands from 893 irreducible k-points. The sums over the Fermi surface are at 300 K, without spin–orbit coupling. The plasma frequency is Drude's, unscreened. All electrons are taken to have one mean free path λ, which isn't calculated. Correlations that make electrons heavier are left out."], "caution": "Some of these results are doubtful; see the notes after them.", "structure": {"cell": {"a": 6.368, "b": 3.754, "c": 7.13, "beta": 90.98}, "sites": [["Hf", "1a", 0, 0, 0], ["Ti", "1a", 0.4921, 0, 0.8536], ["Ti", "1b", 0.555, 0.5, 0.4792], ["Ni", "1a", 0.4169, 0, 0.2249], ["Ni", "1a", 0.8772, 0, 0.621], ["Ni", "1b", 0.6653, 0.5, 0.1128], ["Pd", "1b", 0.1717, 0.5, 0.7254], ["As", "1a", 0.2758, 0, 0.5245], ["As", "1a", 0.7876, 0, 0.3054], ["As", "1b", 0.2906, 0.5, 0.0705], ["As", "1b", 0.7684, 0.5, 0.7941]], "relaxed_in": "r²SCAN", "starting_structure": "a calculated one from the Open Quantum Materials Database"}, "values": {"plasma_frequency_eV": 1.07, "rms_fermi_velocity_1e5_m_per_s": 1.89, "resistivity_times_mean_free_path_1e-16_ohm_m2": 89.5, "lowest_plasma_frequency_eV": 0.87, "highest_plasma_frequency_eV": 1.22, "resistivity_times_mean_free_path_along_best_axis_1e-16_ohm_m2": 72.6, "resistivity_times_mean_free_path_along_worst_axis_1e-16_ohm_m2": 130}, "ground_state": {"method": "r²SCAN", "program": "dft", "energy_above_hull_meV_per_atom": 31, "magnetic_order": "none"}, "notes_on_the_results": {"notes": ["The plasma frequency is 1.22 eV at 6° from [10−1], 1.08 along b and 0.87 along [101], with a root mean square of 1.07. On their own k-mesh, these sums have 0.19 states per eV and atom at the Fermi level.", "The resistivity times λ is 72.6 × 10⁻¹⁶ Ω m² at 8° from [10−1], 83.2 along b and 130 at 2° from [101], with a harmonic mean of 89.5.", "In this method it has few carriers, whose number rests on a slight overlap of the bands, so these figures are only rough."]}, "run_times": {"this_property": ["r²SCAN single point with band energies, 5 runs (11 atoms, 252 k-points): from 47 s (bands at 130 k-points) to 65 s (bands at 320 k-points) on 16 vCPUs (Intel Xeon), summing to 4.6 min.", "BoltzTraP2, band interpolation and Boltzmann transport, 3 runs (11 atoms): from 2 s (4 bands, 130 irreducible k-points) to 4 s (5 bands, 893 irreducible k-points) on 4 vCPUs (AMD EPYC), summing to 8 s.", "Together these used 74 vCPU-minutes."]}}